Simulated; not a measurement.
{"formula": "CeYCu2Si2", "space_group": "P-3m1", "property": "orbital make-up of the electronic states", "method": {"name": "r²SCAN, with Löwdin's projections of the states", "program": "our DFT code", "known_error": "In our tests on 61 crystals, our DFT code and VASP agreed within 0.05 eV on a centre and 1 point on a share nine times in ten, but another choice of orbitals often changes a share by 10 to 60% of itself, and typically moves a centre by 0.1 eV, or by 0.3 for an early metal's d and 0.7 for a metal's p."}, "notes": ["Our DFT code projects the states on free atoms' orbitals, made orthogonal by Löwdin's method, and our own script averages over energy, so counts and shares are approximate.", "A shell's centre is the mean energy of the middle 80% of its filled states, over all its element's atoms, and its marks are the means around their 10% and 90% points. Its count includes its share of the bonds, so a formally empty shell has one too.", "Energies are from the Fermi level, and states are counted down to −12 eV, or −17 for Ce 5d, Y 4d and Si 3p. A shell may have gaps between its marks, so its centre is a mean and needn't be a level. Weight in a distant band can pull a mark far out, and the centre too.", "Densities of states are of both spins, and are converged to about 5%, except beside narrow peaks and in dips. Those at the Fermi level are averaged over about 0.1 eV, so beside a steep edge they take in its tail.", "The rest of the states lies in shells that aren't named, such as most elements' outer s, or in no orbital, as between the atoms. Most metals' empty p shells aren't projected on, so their neighbours' counts and shares take in part of that weight.", "The d shells of Ce and Y are wide enough to take in part of the neighbours' states, so their weight in the filled states and at the Fermi level can be too high.", "These states are calculated without spin–orbit coupling, which would split Ce 4f.", "The remaining notes are on the crystal's structure and ground state.", "r²SCAN leaves the 4f electron of trivalent Ce at the Fermi level, which can make an insulator a metal. A partly filled 4f shell has several states in r²SCAN, and a calculation can end in one that is up to 0.1 eV per atom above the lowest.", "r²SCAN can give a metal moments that are too large, or that the real one lacks, and can choose the wrong order."], "caution": "The crystal's structure or ground state is in some doubt; see the notes after the results.", "values": {"filled_shells": {"Ce 5d": {"electrons_per_atom": 2.2, "centre_eV": -2.47, "lower_mark_eV": -6.9, "upper_mark_eV": -0.5}, "Ce 4f": {"electrons_per_atom": 1.1, "centre_eV": -0.3, "lower_mark_eV": -1.7, "upper_mark_eV": -0.1}, "Y 4d": {"electrons_per_atom": 2.0, "centre_eV": -2.68, "lower_mark_eV": -7.1, "upper_mark_eV": -0.6}, "Cu 3d": {"electrons_per_atom": 9.7, "centre_eV": -3.5, "lower_mark_eV": -4.2, "upper_mark_eV": -2.6}, "Si 3p": {"electrons_per_atom": 3.3, "centre_eV": -2.39, "lower_mark_eV": -4.7, "upper_mark_eV": -0.7}}, "states_at_the_fermi_level_per_eV_per_atom": 0.46, "mean_states_per_eV_per_atom_in_ranges_from_the_fermi_level": {"−1.5 to 0 eV": 0.72, "−0.3 to 0 eV": 0.71, "0 to 0.3 eV": 0.57, "0 to 1.5 eV": 1.13}, "shares_at_the_fermi_level_percent": {"Ce 4f": 41, "Ce 5d": 25, "Y 4d": 12, "Si 3p": 10, "Cu 3d": 5, "the rest": 7}, "states_at_the_fermi_level_per_eV_per_atom_of_its_element": {"Ce 5d": 0.68, "Ce 4f": 1.13, "Y 4d": 0.32, "Cu 3d": 0.07, "Si 3p": 0.14}}, "structure": {"cell": {"a": 4.134, "c": 7.91}, "sites": [["Ce", "1a", 0, 0, 0], ["Y", "1b", 0, 0, 0.5], ["Cu", "2d", "1/3", "2/3", 0.2618], ["Si", "2d", "1/3", "2/3", 0.741]], "relaxed_in": "r²SCAN", "starting_structure": "a calculated one from the Open Quantum Materials Database"}, "ground_state": {"method": "r²SCAN", "program": "our DFT code", "energy_above_hull_meV_per_atom": 0, "magnetic_order": "ferromagnetic", "kind_of_order_is_decided_in_this_method": false}, "notes_on_the_results": {"notes": ["Within 1.5 eV of the Fermi level the density of states, per eV and atom and averaged over about 0.1 eV, is highest (2.94) at the upper end of that range. Within 1.5 eV of the Fermi level it is lowest (0.31) at −0.40 eV.", "The remaining notes are on the crystal's structure and ground state.", "The magnetic order is undecided, since the lowest states are too close to rank with confidence."]}, "run_times": {"this_property": ["Our DFT code, r²SCAN single point with density of states (6 atoms, 1,176 k-points, 8,649-point k-mesh for the density of states, spin-polarised): 2.1 min on 16 vCPUs (Intel Xeon)."]}}